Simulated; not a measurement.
{"formula": "TiNiGa", "space_group": "P-62m", "property": "magnetic ground state among collinear orders", "method": {"name": "r²SCAN", "program": "dft", "known_error": "On metals with no moment on V to Ni or in an f shell in our tests, it told rightly whether a magnet has a net moment or is an antiferromagnet in 4 of 7, gave moments to 7 of 18 that have no magnetic order, and made weak magnets' moments several times too large. Its competing phases and elements may have used one too. Put on one zero, their energies agreed within 0.13 meV per atom in nine of ten, but about one magnetic run in fifty ended in another state."}, "notes": ["The moments are spins alone, and a site's is that within a sphere whose radius is about 0.4 of its atom's shortest bond.", "A label such as Ni2 counts that element's sites, in the structure's order.", "The polarisation is averaged over about 0.1 eV.", "Moments that are too large can reverse the polarisation's sign, as they do in iron.", "In our tests r²SCAN made most magnetic metals' net moments too large, a few by over half. A weak moment can be several times too large, and even a large one may not be real."], "caution": "Some of these results are doubtful; see the notes after them.", "structure": {"cell": {"a": 6.818, "c": 3.04}, "sites": [["Ti", "3f", 0.3897, 0, 0], ["Ni", "1a", 0, 0, 0], ["Ni", "2d", "1/3", "2/3", 0.5], ["Ga", "3g", 0.7242, 0, 0.5]], "relaxed_in": "r²SCAN", "starting_structure": "a measured one from the Crystallography Open Database"}, "values": {"magnetic_order": "ferromagnetic", "kind_of_order_is_decided_in_this_method": false, "net_moment_μB_per_formula_unit": 0.36, "magnetisation_T": 0.1, "site_moments_μB": {"Ti": 0.2, "Ni2": 0.16}, "spin_polarisation_at_fermi_level_percent": 55, "list_of_orders": [{"order": "parallel spins (0.1 μB on Ni)", "energy_meV_per_magnetic_atom": 0}, {"order": "spins opposed in 2/3 of the Ti–Ti pairs at 3.63 Å and 2/3 at 6.79 Å (0.2 μB on only 1/3 of the Ti and no moment on Ni)", "energy_meV_per_magnetic_atom": 1.6}, {"order": "no moments", "energy_meV_per_magnetic_atom": 3.0}]}, "ground_state": {"method": "r²SCAN", "program": "dft", "energy_above_hull_meV_per_atom": 0}, "notes_on_the_results": {"notes": ["By their coarse meshes of k-points, the list's energies can be several meV off.", "Learned potentials relaxed some other structures of this formula and put them higher, and DFT didn't calculate them, so one may still be lower.", "The magnetic order is undecided, since the lowest states are too close to rank with confidence. One of them has opposed spins and no net moment, and the values are for another. DFT often gives a metal weak moments that the real one lacks, so this one's may not be real.", "This is the lowest state found from seven collinear starts. The list's distances and energies, per magnetic atom, are from rougher runs with fewer k-points, on the structure relaxed from parallel spins. With the two compared states relaxed and with the full k-points, the best other state (spins opposed in 2/3 of the pairs at 6.79 Å) lies 0.3 meV per magnetic atom higher. The atoms that count as magnetic here are all of the Ti and 2/3 of the Ni."]}}